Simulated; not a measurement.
{"formula": "Ba2PbUS6", "space_group": "C2/m", "property": "refractive index and optical absorption", "method": {"name": "r²SCAN+rVV10 by independent particles, moved to HSE06's gap, without excitons, local fields, phonons or spin–orbit coupling", "program": "dft", "known_error": "In our tests on 54 crystals with direct gaps over 1.2 eV, it missed the refractive index measured below the gap by 3% on average, while Abbe numbers were about a quarter too high, and absorption near the edge was often only half the measured."}, "notes": ["The onsets share the error of HSE06's gap. In our three tests on gaps that end in an empty f level, HSE06 without spin–orbit coupling lay 0 to 1.1 eV above the measured optical gap.", "The remaining notes are on the crystal's structure and ground state.", "Without spin–orbit coupling, the gap in r²SCAN+rVV10 of a compound of Pb, Bi or Po can be far wider than the real one, as it is in PbTe and Bi₂Te₃.", "With spin–orbit coupling a gap in r²SCAN+rVV10 is usually too narrow, so it needn't be nearer the real one than the gap without."], "caution": "Some of these results are doubtful; see the notes after them.", "values": {"refractive_index_at_long_wavelengths": 2.7, "electronic_permittivity": 7.29, "refractive_index_at_589_nm": 3.31, "refractive_index_at_589_nm_by_polarisation": {"along b": 3.25, "at 24° from c": 3.32, "at 59° from a": 3.35}, "birefringence_at_long_wavelengths": 0.047, "birefringence_at_589_nm": 0.1, "abbe_number": null, "onset_of_direct_absorption_at_1_per_μm_eV": 2.15, "onset_above_band_gap_eV": 0.61, "onset_of_direct_absorption_at_10_per_μm_eV": 2.28, "direct_absorption_at_589_nm_per_μm": 0.29, "efficiency_of_an_ideal_solar_cell_0.5_μm_thick_by_direct_absorption_percent": 14.4}, "structure": {"cell": {"a": 12.556, "b": 7.213, "c": 7.55, "beta": 124.56}, "sites": [["Ba", "4i", 0.2472, 0, 0.7344], ["Pb", "2a", 0, 0, 0], ["U", "2d", 0, 0.5, 0.5], ["S", "4i", 0.2683, 0, 0.1671], ["S", "8j", 0.0604, 0.2569, 0.3284]], "relaxed_in": "r²SCAN+rVV10", "starting_structure": "a calculated one from the Alexandria database"}, "ground_state": {"method": "r²SCAN+rVV10", "program": "dft", "energy_above_hull_meV_per_atom": 27, "magnetic_order": "none"}, "notes_on_the_results": {"notes": ["Every transition is moved up by 0.99 eV, which makes the least direct gap 1.76 eV, as in HSE06. The band gap in HSE06 is 1.54 eV, and without phonons nothing is absorbed between the two.", "The transition across r²SCAN+rVV10's least direct gap, at Γ, is forbidden or nearly so: its Kane energy 2|p|²/m is under 0.01 eV. The first transition at that point whose mean Kane energy is 1 eV or more lies 1.05 eV higher.", "Direct absorption that is under 1 per μm, but can still matter in a thick piece, begins at the least direct gap of 1.76 eV.", "The polarisations' onsets lie close together: their spread, from where one reaches 1 per μm to where all do, is 0.06 eV.", "Up to 9 eV, the mean ε₂, smoothed by 0.1 eV, has peaks of 10 at 3.0 eV, 6.4 at 4.9 eV and 8.4 at 6.5 eV.", "Light of 589 nm lies above the direct gap, so the index there is the real part of a complex one, which we haven't tested and which can change fast with the wavelength. The mean index rises by 0.0435 from 656 to 486 nm, for an Abbe number of 53.3, which doesn't count, since the crystal absorbs at or near those wavelengths.", "Sunlight (AM1.5G) offers 27.7 mA/cm² above the band gap of 1.54 eV, of which a film 500 nm thick on a mirror, with no reflection at its front, absorbs 12.8 by direct transitions. With only the radiative loss of a perfect absorber with that gap, a film's efficiency would be 14.4%. That is as uncertain as the absorption near the edge.", "The shift exceeds the gap that it corrects, so the strength of the absorption near the edge is uncertain. With an empty 5f shell, the real absorption can begin far under HSE06's gap. UO₃'s begins about 1 eV under it (Wei et al., Chem. Sci. 16, 6744, 2025), and uranyl salts absorb from 2.5 eV (Skrodzki et al., Sci. Rep. 8, 11629, 2018), though our HSE06 gives UO₂F₂ a gap of 5.0 eV. If p, d or f levels of Pb and uranium form a band edge, spin–orbit coupling mixes them, which can brighten a weak or forbidden transition, though not one that parity forbids. r²SCAN+rVV10 misplaces the f levels of uranium, so the transitions from or to them are unreliable.", "Spin–orbit coupling, which is left out, narrows the least direct gap by 0.41 eV, and may move the onsets by as much. The absorption at 589 nm could then be much stronger. A solar cell's efficiency could be far from this one."]}, "run_times": {"this_property": ["HSE06 single point with band energies (10 atoms, 60 k-points, bands at 5 k-points): 2.6 min on 16 vCPUs (AMD EPYC).", "r²SCAN+rVV10 single point with independent-particle optics (10 atoms, 5×5×5 k-mesh, 115 bands, k·p interpolation between the k-points): 75 s on 4 vCPUs (AMD EPYC).", "r²SCAN+rVV10 single point with independent-particle optics (10 atoms, 5×5×5 k-mesh, 1 k-point for the optics, 38 empty bands): 55 s on 4 vCPUs (AMD EPYC).", "Together these used 51 vCPU-minutes."]}}